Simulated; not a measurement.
{"formula": "Cu2AuAl", "space_group": "I4/mmm", "property": "electric field gradients and quadrupole couplings", "method": {"name": "r²SCAN", "program": "dft", "known_error": "These runs use's own PAW data, which differ from the ground state's."}, "notes": ["The gradients are for atoms at rest. Vzz is the tensor's principal value of largest size. A coupling is the size of eQVzz/h, for the isotope's tabulated quadrupole moment Q (Stone, IAEA, INDC(NDS)-0833, 2021).", "Spin–orbit coupling is left out, which can move the gradients at and beside Au. In our tests it moved some heavy elements' by next to nothing, and Bi's in Bi₂Se₃ by over half."], "caution": "Some of these results are doubtful; see the notes after them.", "structure": {"cell": {"a": 3.719, "c": 7.865}, "sites": [["Cu", "4d", 0, 0.5, 0.25], ["Au", "2a", 0, 0, 0], ["Al", "2b", 0, 0, 0.5]], "relaxed_in": "r²SCAN", "starting_structure": "a calculated one from the Alexandria database"}, "values": {"sites": {"Cu": {"Vzz_1e21_V_per_m2": 0.11, "asymmetry": 0.0, "isotope": "63Cu", "quadrupole_coupling_size_MHz": 0.583, "highest_NQR_line_MHz": 0.292}, "Au": {"Vzz_1e21_V_per_m2": -18.0, "asymmetry": 0.0, "Vzz_axis": "along c", "isotope": "197Au", "quadrupole_coupling_size_MHz": 238, "highest_NQR_line_MHz": 119}, "Al": {"Vzz_1e21_V_per_m2": 0.6, "asymmetry": 0.0, "isotope": "27Al", "quadrupole_coupling_size_MHz": 2.12, "highest_NQR_line_MHz": 0.636}}}, "ground_state": {"method": "r²SCAN", "program": "dft", "energy_above_hull_meV_per_atom": 0, "magnetic_order": "none"}, "notes_on_the_results": {"notes": ["By Löwdin's projections in the DFT code, Au's d orbitals hold 9.63 electrons, and dxy + dx²−y² − (dxz + dyz)/2 − dz² is −0.06, with z along the axis of Vzz. These counts move charge from anions to cations, so they compare only between sites with like neighbours, and to about 0.03 electron. A positive imbalance makes Vzz more positive, but uneven p orbitals, which aren't counted, often outweigh it.", "The gradient at Au is less sure than the known error says. Those of linear gold(I) were 11 to 38% too small, and those of square-planar gold(III) up to 1.9 mm/s off, most of all where the measured one is near zero.", "At Cu and Al, a coarser mesh of k-points may change the gradient by up to a quarter, or by 0.04 × 10²¹ V/m² where it is small."]}, "run_times": {"this_property": ["r²SCAN single point with electric field gradients (4 atoms, 18,000 k-points): 1.7 min on 4 vCPUs (Intel Xeon).", "r²SCAN single point with electric field gradients on a coarser k-mesh as a check (4 atoms, 7,776 k-points): 53 s on 4 vCPUs (Intel Xeon).", "r²SCAN single point (4 atoms, 3,888 k-points): 17 s on 4 vCPUs (AMD EPYC).", "Together these used 12 vCPU-minutes."]}}